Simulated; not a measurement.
{"formula": "Cu2MgSiSe4", "space_group": "Pmn2_1", "property": "electric field gradients and quadrupole couplings", "method": {"name": "r²SCAN", "program": "dft", "known_error": "In our tests on 74 crystals, 83 quadrupole couplings of various elements lay typically 10% from the measured ones, and within 25% four times in five, though small ones can be far off."}, "notes": ["The gradients are for atoms at rest. Vzz is the tensor's principal value of largest size. A coupling is the size of eQVzz/h, for the isotope's tabulated quadrupole moment Q (Stone, IAEA, INDC(NDS)-0833, 2021). A site's number counts its element's sites in the structure's order.", "The remaining notes are on the crystal's structure and ground state.", "r²SCAN puts Cu's and Ag's filled d levels too high, so such a compound's gap is typically 0.6 to 1.1 eV too narrow, and can close."], "caution": "Some of these results are doubtful; see the notes after them.", "structure": {"cell": {"a": 7.955, "b": 6.782, "c": 6.514}, "sites": [["Cu", "4b", 0.2475, 0.1769, 0], ["Mg", "2a", 0, 0.3461, 0.4891], ["Si", "2a", 0, 0.6764, 0.9915], ["Se", "2a", 0, 0.3532, 0.887], ["Se", "2a", 0, 0.6966, 0.3441], ["Se", "4b", 0.2315, 0.8408, 0.8679]], "relaxed_in": "r²SCAN", "starting_structure": "a measured one from the Crystallography Open Database"}, "values": {"sites": {"Cu": {"Vzz_1e21_V_per_m2": -1.49, "asymmetry": 0.93, "Vzz_axis": "at 49° to its shortest bond (to Se)", "isotope": "63Cu", "quadrupole_coupling_size_MHz": 7.93, "highest_NQR_line_MHz": 4.5}, "Mg": {"Vzz_1e21_V_per_m2": 0.43, "asymmetry": 0.07, "isotope": "25Mg", "quadrupole_coupling_size_MHz": 2.09, "highest_NQR_line_MHz": 0.627}, "Si": {"Vzz_1e21_V_per_m2": 0.26, "asymmetry": 0.76}, "Se1": {"Vzz_1e21_V_per_m2": 24.5, "asymmetry": 0.07}, "Se2": {"Vzz_1e21_V_per_m2": 26.4, "asymmetry": 0.11}, "Se3": {"Vzz_1e21_V_per_m2": 24.1, "asymmetry": 0.1}}}, "ground_state": {"method": "r²SCAN", "program": "dft", "energy_above_hull_meV_per_atom": 14, "magnetic_order": "none"}, "notes_on_the_results": {"notes": ["By Löwdin's projections, Cu's d orbitals hold 9.85 electrons, and dxy + dx²−y² − (dxz + dyz)/2 − dz² is −0.01, with z along the axis of Vzz. These counts move charge from anions to cations, so they compare only between sites with like neighbours, and to about 0.03 electron. A positive imbalance makes Vzz more positive, but uneven p orbitals, which aren't counted, often outweigh it.", "Where the asymmetry is near 1, Vzz's sign and axis say little."]}, "run_times": {"this_property": ["r²SCAN single point with electric field gradients (16 atoms, 120 k-points): 54 s on 4 vCPUs (Intel Xeon).", "r²SCAN single point (16 atoms, 120 k-points): 72 s on 4 vCPUs (Intel Xeon).", "Together these used 8.4 vCPU-minutes."]}}